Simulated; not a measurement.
{"formula": "Ag4IBrCl2", "space_group": "I-4", "property": "electric field gradients and quadrupole couplings", "method": {"name": "r²SCAN+rVV10", "program": "dft", "known_error": "In our tests on 74 crystals, 83 quadrupole couplings of various elements lay typically 10% from the measured ones, and within 25% four times in five, though small ones can be far off."}, "notes": ["The gradients are for atoms at rest. Vzz is the tensor's principal value of largest size. A coupling is the size of eQVzz/h, for the isotope's tabulated quadrupole moment Q (Stone, IAEA, INDC(NDS)-0833, 2021). A site's number counts its element's sites in the structure's order.", "Spin–orbit coupling is left out, which can move the gradients at and beside I. In our tests it moved some heavy elements' by next to nothing, and Bi's in Bi₂Se₃ by over half.", "The remaining notes are on the crystal's structure and ground state.", "r²SCAN+rVV10 puts Cu's and Ag's filled d levels too high, so such a compound's gap is typically 1 to 2 eV too narrow, and can close."], "structure": {"cell": {"a": 6.012, "c": 12.779}, "sites": [["Ag", "8g", 0.2253, 0.2419, 0.6284], ["I", "2a", 0, 0, 0], ["Br", "2c", 0, 0.5, 0.25], ["Cl", "2b", 0, 0, 0.5], ["Cl", "2d", 0, 0.5, 0.75]], "relaxed_in": "r²SCAN+rVV10", "starting_structure": "a calculated one from the Open Quantum Materials Database"}, "values": {"sites": {"Ag": {"Vzz_1e21_V_per_m2": -1.67, "asymmetry": 0.28}, "I": {"Vzz_1e21_V_per_m2": 1.42, "asymmetry": 0.0, "isotope": "127I", "quadrupole_coupling_size_MHz": 23.6, "highest_NQR_line_MHz": 7.07}, "Br": {"Vzz_1e21_V_per_m2": -1.23, "asymmetry": 0.0, "isotope": "79Br", "quadrupole_coupling_size_MHz": 9.21, "highest_NQR_line_MHz": 4.6}, "Cl1": {"Vzz_1e21_V_per_m2": 3.83, "asymmetry": 0.0, "Vzz_axis": "along c", "isotope": "35Cl", "quadrupole_coupling_size_MHz": 7.56, "highest_NQR_line_MHz": 3.78}, "Cl2": {"Vzz_1e21_V_per_m2": 0.9, "asymmetry": 0.0, "Vzz_axis": "along c", "isotope": "35Cl", "quadrupole_coupling_size_MHz": 1.78, "highest_NQR_line_MHz": 0.889}}}, "ground_state": {"method": "r²SCAN+rVV10", "program": "dft", "energy_above_hull_meV_per_atom": 71, "magnetic_order": "none"}, "notes_on_the_results": {"notes": ["By Löwdin's projections, Cl1's p orbital along the axis of Vzz holds 1.84 electrons, and the two across it 1.89 each on average; Cl2's p orbital along the axis of Vzz holds 1.87 electrons, and the two across it 1.87 each on average. These counts move charge from anions to cations, so they compare only between sites with like neighbours, and to about 0.03 electron. In our tests an imbalance of under 0.2 electron followed the gradient poorly."]}, "run_times": {"this_property": ["r²SCAN+rVV10 single point with electric field gradients (8 atoms, 144 k-points): 30 s on 4 vCPUs (Intel Xeon).", "r²SCAN+rVV10 single point (8 atoms, 144 k-points): 38 s on 4 vCPUs (Intel Xeon).", "Together these used 4.5 vCPU-minutes."]}}